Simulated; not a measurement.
{"step": "Si–Si + H₂ → Si–H + H–Si", "site": "a vacancy of O", "place": "2.0 Å into the amorphous SiO₂ from interface 1, strained Si₀.₅Ge₀.₅(001) under SiO₂", "stack": "SiO₂ on strained Si₀.₅Ge₀.₅(001)", "series": ["the reactions of one O vacancy (at O200, a vacancy of O) in a stack of SiO₂ on strained Si₀.₅Ge₀.₅(001), by the reagent", "the step Si–Si + H₂ → Si–H + H–Si, at the O vacancy of amorphous SiO₂ in a stack of SiO₂ on strained Si₀.₅Ge₀.₅(001), by its depth at interface 1, strained Si₀.₅Ge₀.₅(001) under SiO₂", "Si–Si + H₂ → Si–H + H–Si, at the vacancy that O200 leaves in a stack of SiO₂ on Si(001) (model 3), and in stacks of the same bonding, by the channel's share of Ge"], "model": "The clean cell has 208 atoms and is 10.9 × 10.9 Å in the plane. It repeats 18 Å of Si₀.₅Ge₀.₅ and 12 Å of amorphous SiO₂, with no vacuum. In the plane the Si₀.₅Ge₀.₅ has r²SCAN's lattice constant of Si (a = 5.444 Å). The alloy is ordered, but its atoms that bond to the film's anions are all Si, and so are those that bear H. Its band edges are those of a 16-atom cell, which in r²SCAN lay within 0.06 eV (about 10% of the gap) of the mean of six random 64-atom ones. The film is one small, fully bonded network of about 2.2 g/cm³, which stands in for the glass. The channel's atoms with one, two and three bonds to O number 2, 5 and 2 at interface 1, and 2, 5 and 0 at interface 2. The cell has the bonds of a model of SiO₂ on Si(001). That is one of 48 networks that were annealed by switching bonds under a model of springs, with six H atoms on chosen sorts of site. The learned potential PET-MAD relaxed the lowest, and r²SCAN chose among eight for a low energy, a clean gap, a small field in the channel and a usual density. The cell was aged until 47 anneals and pushes with PET-MAD proposed nothing that r²SCAN put 0.01 eV lower. r²SCAN then relaxed its atoms and its period. A real interface has many local structures, and this is only one. The disorder of so small a cell leaves a built-in field of about 0.5 V/nm in the film, in HSE06, which shifts its levels with depth.", "method": "Plane-wave PAW DFT in our DFT code, with waves that fade out about a cutoff of 510 eV and end at 561, the one k-point (¼, ¼, ¼) and 0.01 eV of Gaussian smearing. A model of springs sketched routes for this step, with its possible partners and the sides from which they meet. A learned potential followed those, and proposed 3 routes. The meta-GGA r²SCAN took a single point at each one's top, and relaxed the ends of each, with all atoms free in a fixed lattice. It ran a climbing-image nudged elastic band of five inner images on 2 of them, and the one with about the lowest top is given, with a preference for the named bonds and for low ends. The screened hybrid HSE06 then relaxed that route's ends and band again. The values in the double range-separated hybrid HISS are single points on HSE06's structures. The values in r²SCAN+rVV10 and the GGA RPBE are single points on r²SCAN's structures. The periodic images of each stage's fitted dipole are removed by this study's own model of layered dielectrics. Every functional's start, top and end were solved with a search for lower electronic states. This is one step at one site of one model, and another mechanism can be lower. The energies have no vibrations, tunnelling or temperature.", "known_errors": "Against 10 measured activation energies of H₂'s reaction with dangling bonds and of the H's loss, with zero-point terms, HSE06 was 0.35 eV off on average (16% of their size). That missed our marks, but beat predicting no change between like cases. The others' mean misses were: HISS 0.36 eV (17%), r²SCAN 0.39 eV (18%). At the Si and Ge of a channel, its barriers counted from H₂ in the gas were on average 0.33 eV too low (21%), and its energies to free an H atom 0.48 eV too high (18%). Some of the measured barriers count from H₂ dissolved in the oxide, which could move that first error by 0.1 eV (6%) either way. Those are all in Si, SiGe, SiC or SiO₂, and no other material's, passivant's or step's energy was checked. In 162 cases drawn at random, a wider search from another seed found a top over 0.1 eV lower in r²SCAN for 11, by up to 1.05 eV (65% of its barrier). In 124 cases, VASP's r²SCAN barrier on the same structures differed by 0.01 eV on average (0.9%). A site alone was relaxed once from the clean stack's structure, with no search for lower forms. ", "notes": ["In HSE06 and r²SCAN an atom over 5 Å away moves by over 0.4 Å between the ends, so the energies may include a change in the stack itself."], "conventions": "The reaction energy is the end's less the start's. Each is this route's own local minimum, with the reactants or the products side by side, and their lowest form can lie well under it. Atoms keep their numbers in the clean stack, but for added ones and the site's own H, which follow those, and z runs across the layers. Each near atom is given in one periodic image, so a bond may cross the cell's edge. An IAO charge is an atom's charge in our DFT code's intrinsic atomic orbitals.", "bonds_in_HSE06": {"broken": ["Si105–Si117", "H209–H210"], "formed": ["Si105–H210", "Si117–H209"]}, "barrier_eV": {"HSE06": 1.84, "HISS": 1.92, "r²SCAN": 1.8, "r²SCAN+rVV10": 1.81, "RPBE": 1.9}, "reverse_barrier_eV": {"HSE06": 2.46, "HISS": 2.77, "r²SCAN": 2.35, "r²SCAN+rVV10": 2.32, "RPBE": 2.1}, "reaction_energy_eV": {"HSE06": -0.62, "HISS": -0.85, "r²SCAN": -0.55, "r²SCAN+rVV10": -0.5, "RPBE": -0.2}, "eV over the neutral site alone and H₂ in the gas": {"start": {"HSE06": 0.29, "HISS": 0.23, "r²SCAN": 0.21, "r²SCAN+rVV10": 0.11, "RPBE": 0.59}, "top": {"HSE06": 2.13, "HISS": 2.15, "r²SCAN": 2.01, "r²SCAN+rVV10": 1.93, "RPBE": 2.49}, "end": {"HSE06": -0.33, "HISS": -0.62, "r²SCAN": -0.34, "r²SCAN+rVV10": -0.39, "RPBE": 0.38}}, "agreement_of_the_functionals": {"spread_of_the_barrier": "0.12 eV, or 7% of HSE06's barrier", "all_give_the_reaction_energy_one_sign": true}, "paths": {"HSE06": {"distance_along_it_angstrom": [0.0, 0.87, 1.75, 2.74, 3.8, 4.92, 5.88], "uncorrected_energy_eV": [0.0, 0.06, 0.39, 1.84, -0.09, -0.54, -0.62], "lengths_angstrom": {"Si105–Si117": [2.47, 2.48, 2.56, 2.88, 3.37, 3.5, 3.45], "Si105–H210": [3.43, 2.94, 2.49, 1.98, 1.47, 1.47, 1.48], "Si117–H209": [2.69, 2.65, 2.34, 1.72, 1.48, 1.46, 1.46], "H209–H210": [0.74, 0.74, 0.75, 1.04, 1.76, 1.95, 2.03]}}, "r²SCAN": {"distance_along_it_angstrom": [0.0, 0.84, 1.87, 2.87, 3.97, 4.89, 6.0], "uncorrected_energy_eV": [0.0, 0.05, 0.41, 1.8, -0.08, -0.46, -0.55], "lengths_angstrom": {"Si105–Si117": [2.47, 2.48, 2.57, 2.88, 3.39, 3.51, 3.46], "Si105–H210": [3.47, 3.01, 2.49, 2.0, 1.47, 1.47, 1.48], "Si117–H209": [2.7, 2.73, 2.41, 1.73, 1.48, 1.46, 1.46], "H209–H210": [0.74, 0.74, 0.75, 1.05, 1.78, 1.94, 2.03]}}}, "hydrogen's_vibrations_in_r²SCAN": {"moving_atoms_with_all_others_held": ["H209", "H210"], "harmonic_modes_per_cm": {"start": [289, 320, 349, 455, 580, 4431], "top": ["1198i", 662, 1030, 1085, 1512, 1805], "end": [644, 786, 813, 1057, 2171, 2308], "H₂ in the gas": [4437]}, "zero_point_energy_to_add_eV": {"barrier": {"H": -0.021, "D": -0.015}, "top_over_H₂_in_the_gas": {"H": 0.1, "D": 0.07}, "reverse_barrier": {"H": -0.104, "D": -0.074}, "reaction_energy": {"H": 0.084, "D": 0.059}}}, "rates": {"about": "Estimates as (kT/h) exp(−barrier/kT), with any zero-point term above, and with no entropy or tunnelling. They are for atoms that already lie as at that end, so the supply of a reactant isn't in them. A barrier under 0.15 eV has none, nor has a path with no top between its ends, or an end that is held or that lies over a dip. The isotope ratio is from the harmonic partition functions of the modes above. An error of 0.1 eV is a factor of 18 at 125 °C, and of 6 at 400 °C.", "forward at 125 °C": {"log10_per_second": {"HSE06": -10.1, "HISS": -11.1, "r²SCAN": -9.6, "r²SCAN+rVV10": -9.7, "RPBE": -10.9}, "spread_in_decades": 1.5, "rate_over_that_with_D_for_every_moving_H": 2.3}, "forward at 400 °C": {"log10_per_second": {"HSE06": -0.5, "HISS": -1.1, "r²SCAN": -0.2, "r²SCAN+rVV10": -0.2, "RPBE": -0.9}, "spread_in_decades": 0.9, "rate_over_that_with_D_for_every_moving_H": 2.2}, "reverse at 125 °C": {"log10_per_second": {"HSE06": -16.9, "HISS": -20.8, "r²SCAN": -15.5, "r²SCAN+rVV10": -15.1, "RPBE": -12.3}, "spread_in_decades": 8.5, "rate_over_that_with_D_for_every_moving_H": 2.7}, "reverse at 400 °C": {"log10_per_second": {"HSE06": -4.5, "HISS": -6.8, "r²SCAN": -3.7, "r²SCAN+rVV10": -3.4, "RPBE": -1.8}, "spread_in_decades": 5.0, "rate_over_that_with_D_for_every_moving_H": 1.9}}, "electrons_in_HSE06": {"gap of Si₀.₅Ge₀.₅, eV": 0.74, "start": {"iao_charges": {"H209": -0.01, "H210": 0.02, "Si117": 1.44, "Si105": 0.46}}, "top": {"iao_charges": {"H209": -0.13, "H210": 0.04, "Si117": 1.59, "Si105": 0.43}}, "end": {"iao_charges": {"H209": -0.22, "H210": -0.12, "Si117": 1.59, "Si105": 0.69}}}, "ends_in_HSE06": {"start": [{"atom": "H209", "bonds_angstrom": {"H210": 0.742}}, {"atom": "H210", "bonds_angstrom": {"H209": 0.742}}, {"atom": "Si117", "bonds_angstrom": {"O198": 1.623, "O183": 1.631, "O206": 1.64, "Si105": 2.467}, "bond_angles_degrees": [92.6, 105.2, 105.9, 110.5, 119.5, 121.3]}, {"atom": "Si105", "bonds_angstrom": {"O174": 1.681, "Si100": 2.339, "Ge103": 2.441, "Si117": 2.467}, "bond_angles_degrees": [90.4, 97.0, 103.4, 110.5, 118.9, 131.1]}], "end": [{"atom": "H209", "bonds_angstrom": {"Si117": 1.458}}, {"atom": "H210", "bonds_angstrom": {"Si105": 1.481}}, {"atom": "Si117", "bonds_angstrom": {"H209": 1.458, "O198": 1.62, "O206": 1.622, "O183": 1.622}, "bond_angles_degrees": [104.6, 109.0, 109.6, 110.1, 111.1, 112.3]}, {"atom": "Si105", "bonds_angstrom": {"H210": 1.481, "O174": 1.65, "Si100": 2.255, "Ge103": 2.411}, "bond_angles_degrees": [105.3, 107.0, 109.6, 110.7, 111.6, 112.6]}]}, "near_atoms_in_HSE06_angstrom": {"start": {"H210": [-1.0, -1.49, 0.03], "H209": [-0.49, -1.74, 0.5], "Si117": [-0.21, 0.79, 1.34], "Si105": [0.39, 1.49, -0.95], "O183": [-1.73, 0.33, 1.72], "O198": [0.76, -0.24, 2.14], "O206": [0.11, 2.28, 1.96], "Ge103": [2.01, 0.16, -2.21], "O201": [3.05, -0.72, 1.16], "O208": [-1.75, -1.4, -2.21], "O174": [1.11, 2.88, -0.35], "Si125": [3.22, -1.0, -0.44], "O203": [0.24, -3.14, -1.61], "Si137": [2.2, -0.85, 2.53], "Si135": [0.81, 3.49, 1.13], "Si98": [-0.61, -2.44, -2.81], "O152": [2.72, -2.54, -0.68], "Si126": [-2.43, -0.82, 2.62], "Si100": [-0.88, 2.52, -2.62], "Si123": [1.5, -3.62, -0.74], "O190": [-3.69, 0.18, -1.36], "O188": [0.95, -3.83, 0.75], "Si99": [-3.01, -0.46, -2.7], "O168": [-1.31, -1.63, 3.46], "O166": [-3.21, -1.94, 1.75], "H106": [-1.82, 3.49, -2.0], "O157": [-1.61, -4.0, 1.44], "Si92": [-2.04, 1.15, -4.1], "Si127": [-0.15, -4.61, 1.62], "Si124": [-3.08, -3.56, 1.96], "Ge93": [0.73, 3.84, -3.84]}, "top, those over 0.1 Å from the start": {"H210": [0.0, 0.0, 0.0], "H209": [-0.14, -0.86, 0.58], "Si117": [-0.23, 0.58, 1.51], "Si105": [0.38, 1.58, -1.12], "O183": [-1.78, 0.29, 1.82], "O198": [0.79, -0.12, 2.55], "O206": [0.05, 2.17, 1.79], "O201": [2.83, -0.65, 1.12], "O174": [1.08, 2.94, -0.44], "Si125": [3.13, -0.96, -0.46], "O203": [0.15, -3.01, -1.49], "Si126": [-2.5, -0.88, 2.69], "Si100": [-0.89, 2.6, -2.75], "O190": [-3.77, 0.21, -1.4], "H106": [-1.82, 3.56, -2.1], "Ge93": [0.73, 3.9, -3.93]}, "end, those over 0.1 Å from the start": {"H210": [-0.87, 0.84, -0.74], "H209": [0.51, 0.19, 0.59], "Si117": [-0.01, 0.6, 1.89], "Si105": [0.17, 1.67, -1.39], "O183": [-1.58, 0.22, 1.98], "O198": [0.88, -0.22, 2.97], "O206": [0.19, 2.2, 2.11], "Ge103": [1.9, 0.25, -2.27], "O201": [2.79, -0.69, 1.21], "O208": [-1.86, -1.3, -2.23], "O174": [0.8, 2.78, -0.34], "Si125": [3.04, -0.91, -0.39], "O203": [0.07, -2.95, -1.45], "Si137": [2.35, -0.89, 2.76], "Si135": [0.73, 3.39, 1.15], "Si98": [-0.7, -2.35, -2.76], "O152": [2.6, -2.46, -0.68], "Si126": [-2.43, -0.91, 2.76], "Si100": [-0.91, 2.83, -2.99], "Si123": [1.38, -3.54, -0.73], "O190": [-3.87, 0.23, -1.45], "Si99": [-3.09, -0.35, -2.75], "O168": [-1.35, -1.8, 3.57], "H106": [-1.83, 3.78, -2.32], "Si92": [-2.11, 1.25, -4.19], "Ge93": [0.77, 4.04, -4.09]}}, "other_routes_in_r²SCAN": ["Its top lies 0.03 eV over the given one's."], "run_times": ["r²SCAN relaxation in our DFT code (208 atoms): 57 s on 16 vCPUs (AMD EPYC).", "r²SCAN single point with a search for lower states in our DFT code, 5 runs (207 to 209 atoms): 107 to 225 s each on 16 vCPUs (AMD EPYC, Intel Xeon, Intel Xeon 6975P-C).", "sketches of the reaction's routes from a model of springs: 5 s on 2 vCPUs (AMD EPYC).", "searches for saddles and their ends with a learned potential, and not DFT (209 atoms): 56 s on one shared H100.", "r²SCAN single point in our DFT code, 3 runs (209 atoms): 36 to 98 s each on 16 vCPUs (AMD EPYC, AMD EPYC 9R45, Intel Xeon).", "r²SCAN relaxation of a reaction's end in our DFT code, 7 runs (207 to 209 atoms): 88 to 164 s each on 16 vCPUs (AMD EPYC, AMD EPYC 9755, Intel Xeon).", "r²SCAN elastic band in our DFT code, 2 runs (209 atoms): 1,263 to 1,426 s each on 16 vCPUs (AMD EPYC).", "HSE06 relaxation in our DFT code (208 atoms): 292 s on 16 vCPUs (AMD EPYC).", "HSE06 single point with a search for lower states in our DFT code (208 atoms): 31 s on one H200.", "HSE06 relaxation of a reaction's end in our DFT code, 3 runs (207 to 209 atoms): 220 to 426 s each on 16 vCPUs (AMD EPYC, AMD EPYC 9755).", "HSE06 elastic band in our DFT code (209 atoms): 2,255 s on 32 vCPUs (AMD EPYC).", "HSE06 single point with a search for lower states in our DFT code, 4 runs (207 to 209 atoms): 508 to 628 s each on 32 vCPUs (AMD EPYC).", "HISS single point with a search for lower states in our DFT code, 4 runs (207 to 209 atoms): 705 to 986 s each on 32 vCPUs (AMD EPYC, AMD EPYC 9755, Intel Xeon).", "HISS single point with a search for lower states in our DFT code (208 atoms): 64 s on one H100.", "RPBE single point with a search for lower states in our DFT code, 5 runs (207 to 209 atoms): 84 to 118 s each on 16 vCPUs (AMD EPYC, AMD EPYC 9755, Intel Xeon 6975P-C).", "r²SCAN+rVV10 single point with a search for lower states in our DFT code, 5 runs (207 to 209 atoms): 95 to 395 s each on 16 vCPUs (AMD EPYC, Intel Xeon).", "r²SCAN displacements of hydrogen in our DFT code, 3 runs (209 atoms): 311 to 689 s each on 16 vCPUs (AMD EPYC, AMD EPYC 9755, Intel Xeon)."]}